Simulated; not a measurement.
{"formula": "WS2", "space_group": "R3m", "property": "point defect", "of": {"defect": "S vacancy", "site": ["S", "3a", 0, 0, 0.4168]}, "method": {"name": "HSE06 supercell at one k-point, with the atoms held where r²SCAN+rVV10 left them after a search in PBEsol, and corrected for its size", "program": "VASP 6.6.1, with our DFT code for the band gap and the permittivities, our DFT code for the step to the valence-band top, and pydefect 0.10.1 for the correction", "known_error": "Seven anion vacancies' levels were 0.5 eV from measured ones on average. Any check of this hybrid's levels against measurement, here or in the notes, used r²SCAN's step from the supercell's highest filled level to the valence-band top. None was repeated with the hybrid's own step, which is used here. That step is calculated in our DFT code, and is taken to be the same in VASP."}, "notes": ["Charges from +2 to −2 were calculated, in a supercell of 48 atoms whose images lie 9.6 Å apart. There, at one mean-value k-point, away from Γ, VASP relaxed eleven defect structures with PBEsol, and then, with r²SCAN+rVV10, the best at each charge that the defect held. A relaxation stops, often at its first step in the second functional, once it is predicted to gain under 4 meV more in the first or 8 meV in the second, and that gain is counted. One that runs out of steps may have up to 50 meV left. The size correction (after Kumagai and Oba) uses a static permittivity of 5.5 to 13.4 by axis. Of two sites it is on the one that is lowest at a charge of +2, by 0.01 eV in PBEsol. Its other charges were started only there, and on another site its levels may differ.", "The remaining notes are on the crystal's structure and ground state.", "The gap in r²SCAN+rVV10 is typically 20 to 30% too narrow, by our tests.", "With spin–orbit coupling a gap in r²SCAN+rVV10 is usually too narrow, so it needn't be nearer the real one than the gap without."], "structure": {"cell": {"a": 3.172, "c": 18.714}, "sites": [["W", "3a", 0, 0, 0], ["S", "3a", 0, 0, 0.2499], ["S", "3a", 0, 0, 0.4168]], "relaxed_in": "r²SCAN+rVV10", "starting_structure": "a measured one from the Crystallography Open Database"}, "values": {"host_band_gap_eV": 1.61, "stable_charges": [0, -1], "transition_levels": [{"charges": "0/-1", "above_valence_band_eV": 1.05, "below_conduction_band_eV": 0.55}]}, "ground_state": {"method": "r²SCAN+rVV10", "program": "our DFT code", "energy_above_hull_meV_per_atom": 0, "magnetic_order": "none"}, "notes_on_the_results": {"notes": ["VASP then ran HSE06 on three of the defect's structures and on the perfect cell, with the atoms held. Those are the states that were stable in r²SCAN or might become so, and the hybrid hasn't tested any other charge. The valence-band top is the perfect cell's highest level, moved by HSE06's own step from its k-point to the true top, and the gap of 1.6 eV is HSE06's by our DFT code. These values leave out spin–orbit coupling, which narrows the ground state's gap by 0.13 eV. The step from the perfect cell's highest filled level to the valence-band top is 0.62 eV, by two HSE06 runs in our DFT code on r²SCAN+rVV10's structures: the perfect supercell at its one k-point, and the crystal's own cell on a k-mesh. Having only one k-point shifts that level, usually downwards through the exact exchange, and counting the step from it cancels that error.", "As the Fermi level rises through the gap, the defect's charge goes from 0 to −1. (0/−1) lies 1.05 eV above the valence-band top and 0.55 eV below the conduction-band bottom. No positive state was found to be stable in the gap.", "Counting from the valence-band top, the study from r²SCAN+rVV10's energies, in the same gap, has (0/−1) at 1.06 eV.", "At a charge of 0, its 3 nearest W (at first 2.41 Å away) move by under 0.05 Å on average. At a charge of −1, with one unpaired electron and 49% of the atoms' spin on one W, its 3 nearest W (at first 2.41 Å away) move by under 0.05 Å on average."]}, "run_times": {"this_property": ["Our DFT code, r²SCAN single point, 2 runs (3 atoms): 2 s (196 k-points) and 3 s (722 k-points) on 4 vCPUs (AMD EPYC).", "Our DFT code, r²SCAN single point with band energies, 3 runs (3 atoms): from 3 s (196 k-points, bands at 37 k-points) to 4 s (196 k-points, bands at 151 k-points) on 4 vCPUs (AMD EPYC), summing to 10 s.", "Our DFT code, HSE06 single point with band energies (3 atoms, 432 k-points, bands at 2 k-points): 15 s on 16 vCPUs (AMD EPYC).", "Our DFT code, r²SCAN DFPT Γ-point phonons, permittivity and Born charges with their ground state (3 atoms, 338 k-points, further k-points of its own for the field's response): 11 s on 4 vCPUs (AMD EPYC).", "pydefect, finite-size charge corrections, 13 runs: 2 to 3 s each on 4 vCPUs (AMD EPYC), summing to 28 s.", "Our DFT code, HSE06 single point of the perfect supercell for the step to the valence-band top (48 atoms, 1 k-point): 11 s on 16 vCPUs (Intel Xeon).", "Our DFT code, HSE06 single point with band edges for the step to the valence-band top (3 atoms, 324 k-points): 8 s on 16 vCPUs (Intel Xeon).", "Its runs, timed or not, include those on the perfect crystal, and the semilocal search for the defect's structures."]}}